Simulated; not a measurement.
{"formula": "Fe2TiO4", "space_group": "Imma", "property": "relaxed structure and ground state", "method": {"name": "optB88-vdW", "program": "VASP 6.6.1", "in_general": "The crystal is relaxed with density functional theory in VASP, a plane-wave PAW code, using optB88-vdW, a nonlocal van der Waals functional, with spin. DFT starts from a learned potential's guess (PET-MAD or PET-OMat) where that lies near the starting structure, and from the starting structure too where the guess goes far. A few collinear magnetic orders are tried wherever a moment survives, and the relaxation keeps the starting symmetry unless such an order lowers it. All this is at 0 K, for perfectly ordered crystals, without zero-point energy, spin–orbit coupling or a Hubbard U. VASP gives the energies, forces and stresses, and our own optimiser moves the atoms and the cell, with the stress corrected for the finite cutoff.", "caveats": ["This functional's exchange is a GGA's, which makes a magnetic insulator's gap far too narrow, or closes it. In our test rev-vdW-DF2 gave NiCl₂ 1.0 eV, where HSE06 gave 4.2.", "The ground state's runs didn't search the filling of the open d or f shell, so a state of lower energy, perhaps with a gap, may have been missed.", "The real crystal is a cubic inverse spinel, with Ti and Fe mixed on the octahedral sites. This is an ordered model of it, in Imma, whose a and b axes lie at 45° to the cube's."]}, "notes": ["This functional's exchange is a GGA's, which makes a magnetic insulator's gap far too narrow, or closes it. In our test rev-vdW-DF2 gave NiCl₂ 1.0 eV, where HSE06 gave 4.2."], "structure": {"cell": {"a": 5.846, "b": 6.005, "c": 8.537}, "sites": [["Fe", "4c", 0.25, 0.25, 0.25], ["Fe", "4e", 0, 0.25, 0.6356], ["Ti", "4a", 0, 0, 0], ["O", "8h", 0, 0.0085, 0.2341], ["O", "8i", 0.2327, 0.25, 0.0033]], "relaxed_in": "optB88-vdW", "starting_structure": "a guess, made by putting its elements into the structure of NiFe2O4 from the Materials Project", "before_relaxation": {"space_group": "Imma", "cell": {"a": 6.054, "b": 6.057, "c": 8.507}, "sites": [["Fe", "4c", 0.25, 0.25, 0.25], ["Fe", "4e", 0, 0.25, 0.6225], ["Ti", "4a", 0, 0, 0], ["O", "8h", 0, 0.0135, 0.2477], ["O", "8i", 0.2404, 0.25, 0.0084]]}}, "values": {"volume_Å3_per_atom": 10.7, "density_g_per_cm3": 4.95, "formation_energy_eV_per_atom": -2.075, "band_gap_eV": 0.0, "magnetic_order": "ferrimagnetic", "net_spin_moment_μB_per_formula_unit": 0.15, "largest_atomic_spin_moment_μB": 3.16}, "notes_on_the_results": {"notes": ["Relaxed Fe₂TiO₄: space group Imma, 14 atoms in the primitive cell, 10.70 Å³ per atom, 4.95 g/cm³", "Neighbours: Fe1 has 6 O (4 at 2.06 and 2 at 2.11 Å) [FeO₆ octahedron, angles 84 to 96°]. Fe2 has 4 O (2 at 1.91 and 2 at 1.96 Å) [FeO₄ tetrahedron]. Ti has 6 O (2 at 2.00 and 4 at 2.03 Å) [TiO₆ octahedron, angles 84 to 96°]. O1 has 3 Fe (1 at 1.91 and 2 at 2.06 Å) and 1 Ti at 2.00 Å. O2 has 2 Fe at 1.96 and 2.11 Å and 2 Ti at 2.03 Å. The shortest Fe–Fe distance is 2.92 Å, Fe–Ti 2.99 Å and Ti–Ti 3.00 Å.", "DFT ends in this structure both from the starting structure and from a learned potential's guess.", "Formation energy: −2.075 eV per atom, from ferromagnetic bcc Fe (space group Im-3m), hcp Ti (space group P6_3/mmc) and O₂ molecules.", "Magnetism: ferrimagnetic, with a net moment of 0.15 μB per formula unit (μ₀M = 0.023 T). Spins are parallel out to 2.92 Å, and opposed in all of the Fe1–Fe2 pairs at 3.48 Å and in none of the Fe2–Fe2 pairs at 3.52 Å. The moments within atomic spheres, whose radii are about 0.4 of each atom's shortest bond and so grow with it, are Fe1 −3.16, Fe2 3.10, Ti −0.04 μB.", "This is the lowest state found from 26 collinear starts. On one structure close to the final one, rougher runs with fewer k-points give the states these energies in meV per Fe, by the share of pairs that are opposed: this order (none of Fe1–Fe1 at 2.92 Å, all of Fe1–Fe2 at 3.48 Å and all at 3.60 Å), −113; none of Fe1–Fe1 at 2.92 Å, all of Fe1–Fe2 at 3.48 Å and none at 3.60 Å, −79; half of Fe1–Fe1 at 2.92 Å, 3/4 of Fe1–Fe2 at 3.48 Å and 3/4 at 3.60 Å, −53; all of Fe1–Fe1 at 2.92 Å, half of Fe1–Fe2 at 3.48 Å and half at 3.60 Å, −42; parallel, 0. With each relaxed and with the full k-points, this state lies 86 meV per Fe below parallel spins. The list leaves out further states, from −14.6 up.", "Parallel spins gain 11.0 meV per Fe when they are relaxed from the opposed order's symmetrised structure and larger moments. That shifts atoms by up to 0.20 Å, and the gain includes any tilts or other moves that come with it. The comparison of the orders is with that state.", "Band gap (optB88-vdW): none, so it is a metal. The density of states at the Fermi level, averaged over about 0.1 eV, is 0.95 per eV per atom. Its spin polarisation is 11%, in favour of the minority spin."]}, "run_times": {"this_calculation": ["The learned potential PET-OMat, first guess at the structure, which DFT may not use (14 atoms): 14 s on 4 vCPUs (AMD EPYC).", "VASP, optB88-vdW single point, 20 runs (14 atoms): from 49 s (3×3×3 k-mesh, spin-polarised, light settings) to 9.7 min (300 k-points, spin-polarised) on 16 vCPUs, summing to 75 min.", "VASP, optB88-vdW single point, 14 runs (spin-polarised, light settings): from 3.7 min (28 atoms, 54 k-points) to 29 min (56 atoms, 32 k-points) on 32 vCPUs, summing to 2.1 h.", "The learned potential PET-OMat, finite-difference Hessian to precondition DFT's relaxation, 11 runs: from 7 s (14 atoms) to 13 s (28 atoms) on 4 vCPUs, summing to 98 s.", "VASP, optB88-vdW relaxation, 8 runs (14 atoms, spin-polarised): from 14 min (5×5×5 k-mesh, 3 steps) to 59 min (5×5×5 k-mesh, 13 steps) on 16 vCPUs, summing to 4.6 h.", "VASP, optB88-vdW relaxation, 3 runs (28 atoms, spin-polarised): from 25 min (64 k-points, 3 steps) to 3.2 h (75 k-points, 18 steps) on 32 vCPUs, summing to 4.5 h.", "VASP, optB88-vdW single point with band energies (14 atoms, 300 k-points, bands at 153 k-points, spin-polarised): 21 min on 16 vCPUs (AMD EPYC).", "Together these used 311 vCPU-hours."]}}